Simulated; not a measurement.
{"series": "added F, on bare Ru(0001)", "what_changes": "the coverage", "about": "These values are gathered from the members' own records, and the series may have further members that aren't given here. A pair of members is compared in the methods that have both. The methods disagree on it if two put it in opposite orders, each by more than any stated margin, and it's otherwise too close to tell if one is within that margin. Signs are counted likewise. A percentage is null where the mean size is within the margin. Agreement between methods doesn't show that they're right.", "quantities": [{"quantity": "the mean energy of 1/2 F₂(g) → F(surface), in eV", "methods_and_checks": ["r²SCAN+rVV10, on the lowest structures that a search on learned potentials and DFT's relaxations found. A mean or a change counts from the starting surface. RPBE and rev-vdW-DF2 are single points on the r²SCAN+rVV10 structures and lattice, and of those only rev-vdW-DF2 has dispersion. The cell keeps the untreated lattice, so a modified layer can be strained. Energies have no zero-point, thermal or spin–orbit terms, and none is a barrier. Against measurements, r²SCAN+rVV10 overbound atoms on metals by a mean 12% of their bonds (28% for halogens), where RPBE erred by 5%, and its shifts of levels were off by 38%. Both missed our marks."], "members": [{"member": "1.3 per nm², or 1/12 for each (1×1) cell of the unreconstructed face", "note": "The added atoms lie on the surface, and break none of its back bonds.", "r²SCAN+rVV10": -3.35, "RPBE": -2.74, "rev-vdW-DF2": -3.1}, {"member": "4.0 per nm², or 1/4 for each (1×1) cell of the unreconstructed face", "note": "The added atoms lie on the surface, and break none of its back bonds.", "r²SCAN+rVV10": -3.35, "RPBE": -2.74, "rev-vdW-DF2": -3.09}, {"member": "5.3 per nm², or 1/3 for each (1×1) cell of the unreconstructed face", "note": "The added atoms lie on the surface, and break none of its back bonds.", "r²SCAN+rVV10": -3.35, "RPBE": -2.73, "rev-vdW-DF2": -3.09}, {"member": "7.9 per nm², or 1/2 for each (1×1) cell of the unreconstructed face", "note": "The added atoms lie on the surface, and break none of its back bonds.", "r²SCAN+rVV10": -3.27, "RPBE": -2.67, "rev-vdW-DF2": -3.03}, {"member": "11.9 per nm², or 3/4 for each (1×1) cell of the unreconstructed face", "note": "The added atoms lie on the surface, and break none of its back bonds.", "r²SCAN+rVV10": -3.17, "RPBE": -2.54, "rev-vdW-DF2": -2.92}, {"member": "15.9 per nm², or 1 for each (1×1) cell of the unreconstructed face", "note": "The added atoms lie on the surface, and break none of its back bonds.", "r²SCAN+rVV10": -2.93, "RPBE": -2.21, "rev-vdW-DF2": -2.66}, {"member": "23.8 per nm², or 3/2 for each (1×1) cell of the unreconstructed face", "note": "Back bonds broken in the cell: 17. Added atoms that lie beneath a neighbour: 6. Atoms other than H, N, O, S and halogens that lie over 1.2 Å from the starting places that they best match: 2 Ru (up to 5.5 Å; 2 lifted by over 1.5 Å, and at most 3.4).", "r²SCAN+rVV10": -2.72, "RPBE": -2.14, "rev-vdW-DF2": -2.45}], "agreement": {"margin": 0.03, "all methods": {"on_each_member's_sign": {"agree": 7, "disagree": 0}, "on_each_pair's_order": {"agree": 18, "disagree": 0, "too_close_to_tell": 3}}, "RPBE against r²SCAN+rVV10": {"on_each_member's_sign": {"agree": 7, "disagree": 0}, "on_each_pair's_order": {"agree": 18, "disagree": 0, "too_close_to_tell": 3}, "mean_difference": 0.624, "mean_absolute_difference_as_percent_of_the_mean_size": 19.7, "mean_absolute_difference_in_changes_between_members_as_percent_of_their_mean_size": 16.8}, "rev-vdW-DF2 against r²SCAN+rVV10": {"on_each_member's_sign": {"agree": 7, "disagree": 0}, "on_each_pair's_order": {"agree": 18, "disagree": 0, "too_close_to_tell": 3}, "mean_difference": 0.257, "mean_absolute_difference_as_percent_of_the_mean_size": 8.1, "mean_absolute_difference_in_changes_between_members_as_percent_of_their_mean_size": 4.8}}}, {"quantity": "the change of the work function, in eV", "methods_and_checks": [{"for": ["1.3 per nm², or 1/12 for each (1×1) cell of the unreconstructed face", "4.0 per nm², or 1/4 for each (1×1) cell of the unreconstructed face", "5.3 per nm², or 1/3 for each (1×1) cell of the unreconstructed face", "7.9 per nm², or 1/2 for each (1×1) cell of the unreconstructed face", "11.9 per nm², or 3/4 for each (1×1) cell of the unreconstructed face", "15.9 per nm², or 1 for each (1×1) cell of the unreconstructed face"], "about": "r²SCAN+rVV10, on the lowest structures that a search on learned potentials and DFT's relaxations found. A mean or a change counts from the starting surface. RPBE and rev-vdW-DF2 are single points on the r²SCAN+rVV10 structures and lattice, and of those only rev-vdW-DF2 has dispersion. The cell keeps the untreated lattice, so a modified layer can be strained. Energies have no zero-point, thermal or spin–orbit terms, and none is a barrier. Against measurements, r²SCAN+rVV10 overbound atoms on metals by a mean 12% of their bonds (28% for halogens), where RPBE erred by 5%, and its shifts of levels were off by 38%. Both missed our marks."}, {"for": ["23.8 per nm², or 3/2 for each (1×1) cell of the unreconstructed face"], "about": "r²SCAN+rVV10, on the lowest structures that a search on learned potentials and DFT's relaxations found. A mean or a change counts from the starting surface. RPBE and rev-vdW-DF2 are single points on the r²SCAN+rVV10 structures and lattice, and of those only rev-vdW-DF2 has dispersion. The cell keeps the untreated lattice, so a modified layer can be strained. Energies have no zero-point, thermal or spin–orbit terms, and none is a barrier. Against measurements, r²SCAN+rVV10 overbound atoms on metals by a mean 12% of their bonds (28% for halogens), where RPBE erred by 5%, and its shifts of levels were off by 38%. Both missed our marks. A rebuilt layer's shift of levels depends on the structure that its search ended in, which all the methods share. In 76 such layers a second search moved it by a mean 22% (0.24 eV) in r²SCAN+rVV10, and by up to 2 eV, with a change of sign. It moved 78 plain overlayers' shifts by a mean 4%, and seven of those by 0.05 to 0.5 eV."}], "members": [{"member": "1.3 per nm², or 1/12 for each (1×1) cell of the unreconstructed face", "r²SCAN+rVV10": 0.18, "RPBE": 0.17, "rev-vdW-DF2": 0.17}, {"member": "4.0 per nm², or 1/4 for each (1×1) cell of the unreconstructed face", "r²SCAN+rVV10": 0.56, "RPBE": 0.53, "rev-vdW-DF2": 0.52}, {"member": "5.3 per nm², or 1/3 for each (1×1) cell of the unreconstructed face", "r²SCAN+rVV10": 0.75, "RPBE": 0.71, "rev-vdW-DF2": 0.69}, {"member": "7.9 per nm², or 1/2 for each (1×1) cell of the unreconstructed face", "r²SCAN+rVV10": 1.75, "RPBE": 1.65, "rev-vdW-DF2": 1.6}, {"member": "11.9 per nm², or 3/4 for each (1×1) cell of the unreconstructed face", "r²SCAN+rVV10": 2.35, "RPBE": 2.19, "rev-vdW-DF2": 2.13}, {"member": "15.9 per nm², or 1 for each (1×1) cell of the unreconstructed face", "r²SCAN+rVV10": 2.48, "RPBE": 2.29, "rev-vdW-DF2": 2.26}, {"member": "23.8 per nm², or 3/2 for each (1×1) cell of the unreconstructed face", "r²SCAN+rVV10": 2.67, "RPBE": 2.53, "rev-vdW-DF2": 2.44}], "agreement": {"margin": 0.03, "all methods": {"on_each_member's_sign": {"agree": 7, "disagree": 0}, "on_each_pair's_order": {"agree": 21, "disagree": 0}}, "RPBE against r²SCAN+rVV10": {"on_each_member's_sign": {"agree": 7, "disagree": 0}, "on_each_pair's_order": {"agree": 21, "disagree": 0}, "mean_difference": -0.0957, "mean_absolute_difference_as_percent_of_the_mean_size": 6.2, "mean_absolute_difference_in_changes_between_members_as_percent_of_their_mean_size": 7.0}, "rev-vdW-DF2 against r²SCAN+rVV10": {"on_each_member's_sign": {"agree": 7, "disagree": 0}, "on_each_pair's_order": {"agree": 21, "disagree": 0}, "mean_difference": -0.133, "mean_absolute_difference_as_percent_of_the_mean_size": 8.7, "mean_absolute_difference_in_changes_between_members_as_percent_of_their_mean_size": 9.1}}}, {"quantity": "the energy to take off Ru(g), in eV", "methods_and_checks": ["r²SCAN+rVV10. Each value is one local removal from the lowest structure that a search found, with ligands from within 5 Å. What stays behind was only relaxed, so a value is an upper bound, and can jump by several eV between members with the atom that was within reach and how well its hole heals. All the methods share those structures, so their agreement doesn't make such a jump a trend in etching. None has been checked against a measurement. RPBE and rev-vdW-DF2 are single points on the r²SCAN+rVV10 structures and lattice, and of those only rev-vdW-DF2 has dispersion. The cell keeps the untreated lattice, so a modified layer can be strained. Energies have no zero-point, thermal or spin–orbit terms, and none is a barrier."], "members": [{"member": "1.3 per nm², or 1/12 for each (1×1) cell of the unreconstructed face", "note": "Bonds cut: 9 Ru–Ru and 1 Ru–F. With the rest in its lowest known form it would be 7.98 eV in r²SCAN+rVV10.", "r²SCAN+rVV10": 8.1, "RPBE": 7.11, "rev-vdW-DF2": 8.48}, {"member": "4.0 per nm², or 1/4 for each (1×1) cell of the unreconstructed face", "note": "Bonds cut: 9 Ru–Ru and 1 Ru–F.", "r²SCAN+rVV10": 7.8, "RPBE": 6.8, "rev-vdW-DF2": 8.2}, {"member": "5.3 per nm², or 1/3 for each (1×1) cell of the unreconstructed face", "note": "Bonds cut: 9 Ru–Ru and 1 Ru–F. With the rest in its lowest known form it would be 7.46 eV in r²SCAN+rVV10.", "r²SCAN+rVV10": 7.86, "RPBE": 6.82, "rev-vdW-DF2": 8.23}, {"member": "15.9 per nm², or 1 for each (1×1) cell of the unreconstructed face", "note": "Bonds cut: 9 Ru–Ru and 3 Ru–F.", "r²SCAN+rVV10": 6.48, "RPBE": 5.68, "rev-vdW-DF2": 7.09}], "agreement": {"margin": 0.03, "all methods": {"on_each_member's_sign": {"agree": 4, "disagree": 0}, "on_each_pair's_order": {"agree": 5, "disagree": 0, "too_close_to_tell": 1}}, "RPBE against r²SCAN+rVV10": {"on_each_member's_sign": {"agree": 4, "disagree": 0}, "on_each_pair's_order": {"agree": 5, "disagree": 0, "too_close_to_tell": 1}, "mean_difference": -0.958, "mean_absolute_difference_as_percent_of_the_mean_size": 12.7, "mean_absolute_difference_in_changes_between_members_as_percent_of_their_mean_size": 14.8}, "rev-vdW-DF2 against r²SCAN+rVV10": {"on_each_member's_sign": {"agree": 4, "disagree": 0}, "on_each_pair's_order": {"agree": 5, "disagree": 0, "too_close_to_tell": 1}, "mean_difference": 0.44, "mean_absolute_difference_as_percent_of_the_mean_size": 5.8, "mean_absolute_difference_in_changes_between_members_as_percent_of_their_mean_size": 15.0}}}, {"quantity": "the energy to take off RuF₄(g), in eV", "methods_and_checks": ["r²SCAN+rVV10. Each value is one local removal from the lowest structure that a search found, with ligands from within 5 Å. What stays behind was only relaxed, so a value is an upper bound, and can jump by several eV between members with the atom that was within reach and how well its hole heals. All the methods share those structures, so their agreement doesn't make such a jump a trend in etching. None has been checked against a measurement. RPBE and rev-vdW-DF2 are single points on the r²SCAN+rVV10 structures and lattice, and of those only rev-vdW-DF2 has dispersion. The cell keeps the untreated lattice, so a modified layer can be strained. Energies have no zero-point, thermal or spin–orbit terms, and none is a barrier."], "members": [{"member": "5.3 per nm², or 1/3 for each (1×1) cell of the unreconstructed face", "note": "Bonds cut: 9 Ru–Ru and 11 Ru–F. It had 1 of its 4 ligands, and took 3 from other atoms.", "r²SCAN+rVV10": 7.39, "RPBE": 5.15, "rev-vdW-DF2": 7.15}, {"member": "7.9 per nm², or 1/2 for each (1×1) cell of the unreconstructed face", "note": "Bonds cut: 9 Ru–Ru and 7 Ru–F. It had 1 of its 4 ligands, and took 3 from other atoms.", "r²SCAN+rVV10": 6.96, "RPBE": 4.81, "rev-vdW-DF2": 6.81}, {"member": "11.9 per nm², or 3/4 for each (1×1) cell of the unreconstructed face", "note": "Bonds cut: 9 Ru–Ru and 10 Ru–F. It had 2 of its 4 ligands, and took 2 from other atoms. With the rest in its lowest known form it would be 4.96 eV in r²SCAN+rVV10.", "r²SCAN+rVV10": 5.3, "RPBE": 2.8, "rev-vdW-DF2": 5.11}, {"member": "15.9 per nm², or 1 for each (1×1) cell of the unreconstructed face", "note": "Bonds cut: 9 Ru–Ru and 13 Ru–F. It had 3 of its 4 ligands, but by the net change it left 2 of those behind, and took 3 from other atoms. With the rest in its lowest known form it would be 2.66 eV in r²SCAN+rVV10.", "r²SCAN+rVV10": 2.77, "RPBE": -0.71, "rev-vdW-DF2": 2.34}, {"member": "23.8 per nm², or 3/2 for each (1×1) cell of the unreconstructed face", "note": "Bonds cut: 4 Ru–F. It had 4 of its 4 ligands already.", "r²SCAN+rVV10": 2.07, "RPBE": -0.22, "rev-vdW-DF2": 1.62}], "agreement": {"margin": 0.03, "all methods": {"on_each_member's_sign": {"agree": 3, "disagree": 2}, "on_each_pair's_order": {"agree": 9, "disagree": 1}}, "RPBE against r²SCAN+rVV10": {"on_each_member's_sign": {"agree": 3, "disagree": 2}, "on_each_pair's_order": {"agree": 9, "disagree": 1}, "mean_difference": -2.53, "mean_absolute_difference_as_percent_of_the_mean_size": 51.7, "mean_absolute_difference_in_changes_between_members_as_percent_of_their_mean_size": 19.7}, "rev-vdW-DF2 against r²SCAN+rVV10": {"on_each_member's_sign": {"agree": 5, "disagree": 0}, "on_each_pair's_order": {"agree": 10, "disagree": 0}, "mean_difference": -0.292, "mean_absolute_difference_as_percent_of_the_mean_size": 6.0, "mean_absolute_difference_in_changes_between_members_as_percent_of_their_mean_size": 5.7}}}, {"quantity": "the energy to take off RuF(g), in eV", "methods_and_checks": ["r²SCAN+rVV10. Each value is one local removal from the lowest structure that a search found, with ligands from within 5 Å. What stays behind was only relaxed, so a value is an upper bound, and can jump by several eV between members with the atom that was within reach and how well its hole heals. All the methods share those structures, so their agreement doesn't make such a jump a trend in etching. None has been checked against a measurement. RPBE and rev-vdW-DF2 are single points on the r²SCAN+rVV10 structures and lattice, and of those only rev-vdW-DF2 has dispersion. The cell keeps the untreated lattice, so a modified layer can be strained. Energies have no zero-point, thermal or spin–orbit terms, and none is a barrier."], "members": [{"member": "7.9 per nm², or 1/2 for each (1×1) cell of the unreconstructed face", "note": "Bonds cut: 9 Ru–Ru. It had 1 of its 1 ligand already.", "r²SCAN+rVV10": 6.99, "RPBE": 5.7, "rev-vdW-DF2": 7.22}, {"member": "11.9 per nm², or 3/4 for each (1×1) cell of the unreconstructed face", "note": "Bonds cut: 9 Ru–Ru. It had 1 of its 1 ligand already.", "r²SCAN+rVV10": 6.88, "RPBE": 5.47, "rev-vdW-DF2": 7.09}], "agreement": {"margin": 0.03, "all methods": {"on_each_member's_sign": {"agree": 2, "disagree": 0}, "on_each_pair's_order": {"agree": 1, "disagree": 0}}, "RPBE against r²SCAN+rVV10": {"on_each_member's_sign": {"agree": 2, "disagree": 0}, "on_each_pair's_order": {"agree": 1, "disagree": 0}, "mean_difference": -1.35, "mean_absolute_difference_as_percent_of_the_mean_size": 19.5, "mean_absolute_difference_in_changes_between_members_as_percent_of_their_mean_size": 109.1}, "rev-vdW-DF2 against r²SCAN+rVV10": {"on_each_member's_sign": {"agree": 2, "disagree": 0}, "on_each_pair's_order": {"agree": 1, "disagree": 0}, "mean_difference": 0.22, "mean_absolute_difference_as_percent_of_the_mean_size": 3.2, "mean_absolute_difference_in_changes_between_members_as_percent_of_their_mean_size": 18.2}}}, {"quantity": "the energy to take off RuF₅(g), in eV", "methods_and_checks": ["r²SCAN+rVV10. Each value is one local removal from the lowest structure that a search found, with ligands from within 5 Å. What stays behind was only relaxed, so a value is an upper bound, and can jump by several eV between members with the atom that was within reach and how well its hole heals. All the methods share those structures, so their agreement doesn't make such a jump a trend in etching. None has been checked against a measurement. RPBE and rev-vdW-DF2 are single points on the r²SCAN+rVV10 structures and lattice, and of those only rev-vdW-DF2 has dispersion. The cell keeps the untreated lattice, so a modified layer can be strained. Energies have no zero-point, thermal or spin–orbit terms, and none is a barrier."], "members": [{"member": "7.9 per nm², or 1/2 for each (1×1) cell of the unreconstructed face", "note": "Bonds cut: 9 Ru–Ru and 10 Ru–F. It had 1 of its 5 ligands, and took 4 from other atoms.", "r²SCAN+rVV10": 7.56, "RPBE": 5.07, "rev-vdW-DF2": 7.15}, {"member": "11.9 per nm², or 3/4 for each (1×1) cell of the unreconstructed face", "note": "Bonds cut: 9 Ru–Ru and 11 Ru–F. It had 2 of its 5 ligands, and took 3 from other atoms. With the rest in its lowest known form it would be 5.86 eV in r²SCAN+rVV10.", "r²SCAN+rVV10": 6.59, "RPBE": 3.72, "rev-vdW-DF2": 6.1}, {"member": "15.9 per nm², or 1 for each (1×1) cell of the unreconstructed face", "note": "Bonds cut: 9 Ru–Ru and 12 Ru–F. It had 3 of its 5 ligands, and took 2 from other atoms.", "r²SCAN+rVV10": 4.14, "RPBE": 0.45, "rev-vdW-DF2": 3.48}, {"member": "23.8 per nm², or 3/2 for each (1×1) cell of the unreconstructed face", "note": "Bonds cut: 4 Ru–F. It had 5 of its 5 ligands already.", "r²SCAN+rVV10": 2.61, "RPBE": -0.06, "rev-vdW-DF2": 1.91}], "agreement": {"margin": 0.03, "all methods": {"on_each_member's_sign": {"agree": 3, "disagree": 1}, "on_each_pair's_order": {"agree": 6, "disagree": 0}}, "RPBE against r²SCAN+rVV10": {"on_each_member's_sign": {"agree": 3, "disagree": 1}, "on_each_pair's_order": {"agree": 6, "disagree": 0}, "mean_difference": -2.93, "mean_absolute_difference_as_percent_of_the_mean_size": 56.1, "mean_absolute_difference_in_changes_between_members_as_percent_of_their_mean_size": 22.0}, "rev-vdW-DF2 against r²SCAN+rVV10": {"on_each_member's_sign": {"agree": 4, "disagree": 0}, "on_each_pair's_order": {"agree": 6, "disagree": 0}, "mean_difference": -0.565, "mean_absolute_difference_as_percent_of_the_mean_size": 10.8, "mean_absolute_difference_in_changes_between_members_as_percent_of_their_mean_size": 6.0}}}]}